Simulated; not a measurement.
{"formula": "Tb2S3", "space_group": "Pnma", "property": "vacancy", "of": {"defect": "Tb vacancy", "site": ["Tb", "4c", 0.01, 0.25, 0.1866], "charge": 0}, "method": {"name": "r²SCAN supercell, relaxed in a fixed cell", "program": "our DFT code", "known_error": "In 25 pure metals the vacancy's energy was 0.3 eV from the measured one on average and up to 1.1 eV off, and five vacancies other than O's in compounds with a gap were 0.2 to 1.1 eV too low; no alloy or metallic compound was checked, and of magnetic compounds only two oxides, whose O vacancies were 0.3 and 0.9 eV too high."}, "notes": ["It is in a supercell of 60 atoms that repeats every 10.5 Å.", "The 4f electrons of Tb are held in the core, so a vacancy's electrons or holes can't change their number here. If they do in the real crystal, the vacancy takes less energy.", "In the compound the chemical potential of Tb is at most its element's, and wherever it is lower, the vacancy costs less by as much.", "This functional tends to spread holes that may really be localised, with a distortion and a deep level, and no starting structure was made to localise a single one.", "Only the neutral defect was calculated, though in a crystal with a gap a charged one may cost less.", "An element's sites are numbered in the order in which the structure lists them.", "The remaining notes are on the crystal's structure and ground state.", "Tb is calculated as trivalent, with its 4f electrons held in the core, so their moment and levels are left out. Its PAW file is pslibrary's, regenerated with an added f projector that was set by agreement with VASP."], "caution": "Some of these results are doubtful; see the notes after them.", "values": {"formation_energy_with_its_atom_put_in_its_element_eV": 8.22, "the_same_with_no_atom_moved_eV": 9.35, "element_as": "hcp Tb (space group P6_3/mmc; taken without spin, though weak 5d moments would lower that metal by about 20 meV per atom in r²SCAN with 4f frozen)", "change_of_net_moment_without_4f_moments_muB": null}, "structure": {"cell": {"a": 10.676, "b": 3.886, "c": 10.503}, "sites": [["Tb", "4c", 0.01, 0.25, 0.1866], ["Tb", "4c", 0.1919, 0.25, 0.504], ["S", "4c", 0.1193, 0.25, 0.9444], ["S", "4c", 0.2724, 0.25, 0.1961], ["S", "4c", 0.454, 0.25, 0.8731]], "relaxed_in": "r²SCAN", "starting_structure": "a calculated one from the Materials Project"}, "ground_state": {"method": "r²SCAN", "program": "our DFT code", "energy_above_hull_meV_per_atom": 0, "magnetic_order_without_4f_moments": "none"}, "notes_on_the_results": {"notes": ["Of the sites that DFT relaxed, the cheapest is Tb1. In the unrelaxed cell, electrons or holes crowd the bands, for which our own rough estimate has taken 0.34 eV off. Without such corrections, relaxing gains 1.34 eV.", "Relaxing moves the nearest atoms: 7 S by between 0.74 Å inwards and 0.11 Å outwards. The only distance that shortens by 0.4 Å or more, to under 3.6 Å, is S–S, from 3.11 to 2.09 Å.", "It has no moment in this cell, where both spins share an odd number of electrons equally, though a lone vacancy would have at least one unpaired. A state with 1.0 μB lies 0.06 eV lower in this cell. It was set aside, since it lies higher once each has its estimated correction for band filling. That estimate is rough for such a vacancy, so its moment is unsure. The crystal's gap in r²SCAN is 0.88 eV, and the vacancy leaves 1.0 holes in the valence band or near it. Electrons or holes crowd the band of so small a cell, and an estimate of that, 0.11 eV, has been taken off the energy. Even so, the vacancy's energy can lie 0.5 eV from a lone one's.", "A learned potential (PET-OMat) gave DFT its first guess. It also pushed the atoms around this vacancy to look for other minima, and the lowest that it reached in that way led DFT to a higher form. Eight further starting structures for DFT, on one of the sites, had a new bond between two of the vacancy's anions, or one anion moved into the empty site. Those gave no clearly lower form. Also relaxed: Tb1 from a pushed guess, 0.22 eV higher (its largest move is S's 0.77 Å and its shortest new contact is S–S at 2.10 Å); Tb1 from a starting structure with bonded anions, 0.39 eV higher (its largest move is S's 1.31 Å and its shortest new contact is S–S at 2.10 Å); Tb1 from a starting structure with bonded anions, 0.60 eV higher (its largest move is S's 0.90 Å and its shortest new contact is S–S at 2.09 Å). A further site was relaxed only with that potential, which puts Tb2 higher, though it can misrank them.", "The remaining notes are on the crystal's structure and ground state.", "At its size, the gap in r²SCAN is typically 20 to 40% too narrow, by our tests, and can be under half the real one."]}, "run_times": {"this_property": ["The learned potential PET-OMat, relaxations of a supercell with a vacancy (59 atoms, 2 defect positions): 45 s on 16 vCPUs (AMD EPYC).", "Our DFT code, r²SCAN relaxation in a fixed cell, 23 runs (8 k-points): from 25 s (60 atoms, 5 steps) to 4.2 min (59 atoms, spin-polarised, 19 steps) on 16 vCPUs, summing to 27 min.", "Our DFT code, r²SCAN single point, 26 runs: from 10 s (20 atoms, 108 k-points) to 3.0 min (59 atoms, 36 k-points, spin-polarised) on 16 vCPUs (AMD EPYC), summing to 18 min.", "Our DFT code, r²SCAN single point (20 atoms, 24 k-points): 10 s on 4 vCPUs (AMD EPYC).", "Together these used 12 vCPU-hours.", "Its runs, timed or not, include those on the perfect crystal, but not any shared ones behind its element's energy."]}}